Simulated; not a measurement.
{"formula": "LaYZn2Ge2", "space_group": "P6_3/mmc", "property": "optical response and colour of a metal", "method": {"name": "r²SCAN", "program": "dft", "known_error": "In our tests on 21 metals, its reflectance near 633 nm missed the measured one by 4 percentage points in the median, but by 19 to 28 in copper, TiN and AuAl₂, and in an earlier test by 38 in VN."}, "notes": ["The spectrum is that of independent particles, without local fields or spin–orbit coupling. The free electrons' damping isn't calculated, but taken as 0.1 eV. The transitions between bands are smeared by 0.1 eV, and their lifetimes, which would smooth peaks and dips, are left out.", "A reflectance is a flat surface's at normal incidence, and the colour is that of its mirror reflection in daylight. They and ε are means over polarisations. The film is free-standing and has that mean ε, and the sunlight is AM1.5G. The sphere is far smaller than the wavelength, and a value for a range is a mean over photon energy. The dip is the lowest clear local minimum from 390 to 750 nm, and its place is only rough.", "r²SCAN misplaces the f levels of La, so the transitions from or to them are unreliable.", "The lowest plasmon is taken as the first energy at which ε₁ rises through zero with an ε₂ under 2, or under 5 if that zero is sharp. The strongest peak of energy loss can lie far higher. Over 8 eV ε₁ often grazes zero, so the plasmon can be many eV wide, and another zero could have counted. Its energy hasn't been tested against measurement."], "values": {"unscreened_plasma_energy_of_free_electrons_eV": 2.28, "least_unscreened_plasma_energy_over_polarisations_eV": 1.79, "polarisation_of_plasmon_and_onset": "across c", "lowest_plasmon_eV": 14.06, "interband_onset_eV": null, "reflectance_percent": {"450 nm": 46, "550 nm": 48, "633 nm": 55, "650 nm": 55}, "permittivity_at_633_nm": {"ε1": 5.5, "ε2": 25}, "dip_in_reflectance": {"wavelength_nm": 480, "reflectance_percent": 44}, "interband_ε2": {"0.5 eV": 0.75, "0.75 eV": 8.5, "1 eV": 24, "1.25 eV": 22, "1.5 eV": 20, "2 eV": 24, "3 eV": 17, "5 eV": 11}, "colour_CIELAB": {"L*": 76, "a*": 4, "b*": 4, "C*": 6}, "sunlight_absorbed_by_an_opaque_piece_percent": 50, "daylight_through_a_10_nm_film_percent": 24, "width_of_hyperbolic_range_eV": 0.03, "absorption_of_a_small_sphere_in_water_um2_per_um3": {"400 to 700 nm": 12, "700 to 1350 nm": 3.2}, "mean_interband_ε2_from_800_to_2500_nm": 16}, "structure": {"cell": {"a": 4.26, "c": 16.469}, "sites": [["La", "2a", 0, 0, 0], ["Y", "2b", 0, 0, 0.25], ["Zn", "4f", "1/3", "2/3", 0.1542], ["Ge", "4f", "1/3", "2/3", 0.6203]], "relaxed_in": "r²SCAN", "starting_structure": "a calculated one from the Open Quantum Materials Database"}, "ground_state": {"method": "r²SCAN", "program": "dft", "energy_above_hull_meV_per_atom": 0, "magnetic_order": "none"}, "notes_on_the_results": {"notes": ["The free electrons' plasma energy is 2.28 eV (2.5 across c and 1.8 along c). The plasmon is given for light polarised across c, where the crystal conducts best. That polarisation's ε₁ first rises through zero at 0.46 eV, but with an ε₂ of 7.0 that is too damped to count as a plasmon. The lowest zero that is sharp, or has little loss, is the plasmon at 14.06 eV.", "Up to 8 eV, the mean ε₂ of the transitions between bands has local peaks of 23 at 1.1 eV, 27 at 1.8 eV and 17 at 3.3 eV. For light polarised across c, the ε₂ of the transitions between bands is already over 1 at 0.3 eV, the lowest energy that is looked at, so no onset is given. A clear window, in which it stays under 1 just above the plasmon, is looked for only where the plasmon lies under 5 eV.", "At 633 nm, by axis, ε is 8.5 + 29i across c and −0.49 + 18i along c. Depending on the polarisation, it reflects 56% across c and 52% along c, a contrast of 3 points by the unrounded values.", "The absorption of a small sphere of it in water has no strong, clear peak between 0.5 and 5 eV, but rises to 51 μm² per μm³ by 5 eV. The sphere's plasmon needs ε₁ near −3.5 and a small ε₂.", "From 3.77 eV to 4.53 eV, ε₁ is negative for one polarisation and positive for another, and that is the widest of several such stretches. But to count as hyperbolic it has to be larger in size than ε₂ in both, and no such range is 0.05 eV wide. Within that stretch it comes nearest at 4.00 eV, where ε is −4.6 + 13i across c and 1.3 + 9.4i along c."]}, "run_times": {"this_property": ["r²SCAN single point with independent-particle optics (12 atoms, 300 k-points, 184 bands, k·p interpolation between the k-points): 2.2 min on 4 vCPUs (AMD EPYC)."]}}